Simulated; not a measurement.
{"formula": "Ag7AsS6", "space_group": "P2_13", "property": "relaxed structure and ground state", "method": {"name": "OFR2", "program": "VASP 6.6.1", "in_general": "The crystal is relaxed with density functional theory in VASP, a plane-wave PAW code, using OFR2, a meta-GGA functional that takes the density's Laplacian in place of the orbitals' kinetic energy, with spin. DFT starts from a learned potential's guess (PET-MAD or PET-OMat) where that lies near the starting structure, and from the starting structure too where the guess goes far. A few collinear magnetic orders are tried wherever a moment survives, and the relaxation keeps the starting symmetry unless such an order lowers it. All this is at 0 K, for perfectly ordered crystals, without zero-point energy, spin–orbit coupling, a Hubbard U or long-range dispersion forces. VASP gives the energies, forces and stresses, and our own optimiser moves the atoms and the cell, with the stress corrected for the finite cutoff. In our tests 14 of 17 magnets with up to four atoms gave a result, for 4 to 38 core-hours each, and most larger ones hadn't after three hours on 16 CPUs. Its stress missed its energy's slope by enough to move the volumes of elemental H, Mn and Fe by 4 to 5%, and its forces on Zr were noisy by up to 0.08 eV/Å. Two elements that it doesn't take here converged in it to energies that seem too low by over 0.1 eV per atom, and a compound could do the same.", "caveats": ["In our tests this functional took one or more elements, which it isn't run on, to energies that seem too low by over 0.1 eV per atom. A compound could do the same."]}, "structure": {"cell": {"a": 10.406}, "sites": [["Ag", "4a", 0.3467, 0.3467, 0.3467], ["Ag", "12b", 0.0126, 0.2809, 0.0081], ["Ag", "12b", 0.0743, 0.8996, 0.7356], ["As", "4a", 0.7476, 0.7476, 0.7476], ["S", "4a", 0.2143, 0.2143, 0.2143], ["S", "4a", 0.4797, 0.4797, 0.4797], ["S", "4a", 0.8703, 0.8703, 0.8703], ["S", "12b", 0.1285, 0.1191, 0.8645]], "relaxed_in": "OFR2", "starting_structure": "a measured one from the Crystallography Open Database", "before_relaxation": {"space_group": "P2_13", "cell": {"a": 10.475}, "sites": [["Ag", "4a", 0.354, 0.354, 0.354], ["Ag", "12b", 0.009, 0.2733, 0.0185], ["Ag", "12b", 0.0746, 0.9034, 0.7349], ["As", "4a", 0.7527, 0.7527, 0.7527], ["S", "4a", 0.2202, 0.2202, 0.2202], ["S", "4a", 0.4868, 0.4868, 0.4868], ["S", "4a", 0.8736, 0.8736, 0.8736], ["S", "12b", 0.1234, 0.1279, 0.8575]]}}, "values": {"volume_Å3_per_atom": 20.12, "density_g_per_cm3": 6.03, "formation_energy_eV_per_atom": -0.105, "band_gap_eV": 0.57, "least_direct_gap_eV": 0.57, "magnetic_order": "none"}, "measured": ["Measured at an unlisted temperature: a = 10.475 Å (Pertlik, Journal of Solid State Chemistry, 1994; COD 9012202). The relaxed volume is 2.0% smaller. In the measured cell, the relaxed fractional coordinates put every atom within 0.14 Å of its measured place."], "notes_on_the_results": {"notes": ["Relaxed Ag₇AsS₆: space group P2_13, 56 atoms in the primitive cell, 20.12 Å³ per atom, 6.03 g/cm³", "Neighbours: Ag1 has 2 S at 2.39 and 2.40 Å (180° apart) and 3 Ag at 2.93 Å. Ag2 has 4 S (3 at 2.50 to 2.55 and 1 at 3.08 Å) and 2 Ag at 2.93 and 2.96 Å [AgS₄, with angles of 86 to 135°]. Ag3 has 4 S at 2.51 to 2.75 Å and 3 Ag (2 at 2.93 and 1 at 2.96 Å) [AgS₄, with angles of 90 to 136°]. As has 4 S (3 at 2.19 and 1 at 2.21 Å) [AsS₄ tetrahedron]. S1 has 7 Ag (1 at 2.39, 3 at 2.51 and 3 at 3.08 Å). S2 has 7 Ag (1 at 2.40, 3 at 2.51 and 3 at 2.75 Å). S3 and S4 have 1 As at 2.19 to 2.21 Å and 3 Ag at 2.50 to 2.71 Å.", "Formation energy: −0.105 eV per atom, from fcc Ag (space group Fm-3m), grey As (space group R-3m) and orthorhombic S₈ (space group Fddd).", "Magnetism: no moments survive from a start with parallel spins.", "Band gap (OFR2): 0.57 eV, direct, at Γ."]}, "run_times": {"this_calculation": ["The learned potential PET-MAD, first guess at the structure, which DFT may not use (56 atoms): 13 s on 4 vCPUs (AMD EPYC).", "VASP, OFR2 single point, 3 runs (56 atoms): from 14 min (4 k-points, spin-polarised, light settings) to 28 min (16 k-points) on 16 vCPUs, summing to 65 min.", "The learned potential PET-OMat, finite-difference Hessian to precondition DFT's relaxation (56 atoms): 17 s on 4 vCPUs (Intel Xeon).", "VASP, OFR2 relaxation (56 atoms, 3×3×3 k-mesh, 5 steps): 46 min on 32 vCPUs (AMD EPYC).", "VASP, OFR2 single point with band energies (56 atoms, 3×3×3 k-mesh, bands at 45 k-points): 58 min on 32 vCPUs (AMD EPYC).", "Together these used 73 vCPU-hours."]}}